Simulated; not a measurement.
{"material": "amorphous SiO₂/largely crystalline HfO₂ with an oxide layer of 75% P and 25% Zr", "family": "dipole layers between amorphous silica and largely crystalline hafnia", "design": {"dopant": "Zr", "codopant": "P", "share": 75}, "added_cations_1e14_per_cm2": {"P": 5.44, "Zr": 1.81}, "method": "Learned potentials made this structure. NEP89 quenched the two films, and PET-MAD relaxed them, and then, with every mass set to 25 u, melted the middle of the stack at 5000 K, held it at 3200 K for 4.5 ps, cooled it to 1400 K in 9 ps and then to 100 K, and relaxed it. r²SCAN at 500 eV (PAW, Γ point, dipole correction) then relaxed it for up to 12 steps, towards 0.12 eV/Å. Atoms tagged 0 stayed where the potentials put them, and those tagged 2 moved as one body. The undoped stacks' and crystalline oxides' values were calculated beforehand in the DFT code, with the same PAW files. A threshold shift is the vacuum step of a blank, which is the same stack with a layer of HfO₂, less this stack's. In trials with P alone, no chain of bonds joined the silica to the hafnia in 3 of 16 cells. The shift of such a cell is that of two separate faces with the oxide between them, and not of a bonded gate stack.", "check_against_measurements": "This method missed its check: for six elements, differences between mean shifts were 0.32 V off, where 0.25 was allowed and predicting no change gives 0.44. That supports a large change's direction, and not its size. The other quantities are unchecked. No measured shift was compared for P. No measured shift was compared for Zr.", "limits": "There is no silicon channel, gate metal or fixed charge, and the layer was put at the interface by hand. The potentials have no explicit long-range electrostatics. PET-MAD's energies favour large dipoles more than r²SCAN's do, so it probably exaggerates differences between layers. The slab's free faces can set its gap. The melt's height is fixed by an assumed volume for each oxide, which the added thickness mostly repeats.", "note": "This is one small glass. Its step scatters from glass to glass by 0.6 to 1.2 V, depending on the layer, so only the mean of many is a prediction. A state's shares are as the DFT code divides it among the atoms, and another division would give other shares.", "zero_of_the_shifts": "The blank only adds HfO₂ to HfO₂, which should shift nothing, yet its vacuum step lies 0.26 ± 0.05 V from that of the stack with no layer, for an unknown cause. So the zero of these shifts is unsure by about that much, and those from the blank were mostly more negative than the measured ones.", "threshold_shift_of_all_cells_V": {"mean": -0.471, "standard_error": 0.108, "cells": 128, "mean_from_the_stack_with_no_layer": -0.206}, "r2SCAN": {"vacuum_step_hafnia_less_silica_eV": -2.536, "slab_gap_eV": 2.982, "highest_filled_state_shares": {"Si": 0.04, "O": 0.96, "Hf": 0.0, "P": 0.0, "Zr": 0.0}, "lowest_empty_state_shares": {"Si": 0.0, "O": 0.38, "Hf": 0.61, "P": 0.0, "Zr": 0.0}, "threshold_shift_V": 1.008, "largest_force_left_eV_per_angstrom": 0.11, "dopants": {"P": {"effective_coordination_number": 3.91, "oxygen_bond_angstrom": 1.54, "share_of_its_oxygens_on_Si": 0.23, "share_of_its_oxygens_on_Hf": 0.36}, "Zr": {"effective_coordination_number": 4.76, "oxygen_bond_angstrom": 2.049, "share_of_its_oxygens_on_Si": 0.36, "share_of_its_oxygens_on_Hf": 0.0}}, "Si_O_Si_bridges": 44, "oxygens_on_one_Si": 9, "O_O_bonds": 0}, "structure_from_the_learned_potentials": {"cell_angstrom": [10.5, 10.5, 30.0], "elements": "Si O O O O O O O O O Si O Si O O Si Si Si O O O O Si O O O O O Si O O Si O O O Si Si O O O O O O O O Si O Si O O Si Si Si O Si Si Si Si O O Si O O Si O O O Si O O Si O O O Hf Hf Hf O O Hf Hf O O O O Hf O O O Hf O O Hf O O O Hf O O Hf Hf Hf O Hf O O O O Hf O Hf O O O Hf Hf O O O O Hf O Hf O Hf O O O O Hf O O O O O O O Hf O O O O Hf Hf O O P O Zr O P P O P P O O O O O O O Zr P O O O O O O O", "tags": "101111111000101100001001001001001111110001001000101111111000110011000111211211111111222211121212121221211221222221112122212122121222112111211222111111111111111111111111111", "positions_angstrom": [[5.744, 3.394, 13.437], [1.604, 3.578, 8.549], [8.862, 1.516, 9.807], [0.914, 2.486, 10.823], [8.303, 5.529, 11.857], [8.239, 9.757, 9.839], [10.141, 8.532, 14.448], [4.406, 4.1, 12.902], [2.061, 8.135, 14.837], [5.848, 6.997, 8.912], [1.526, 3.075, 7.016], [8.261, 9.441, 5.285], [8.916, 0.353, 11.057], [1.726, 1.472, 6.951], [0.163, 5.607, 11.106], [0.817, 5.274, 12.555], [8.939, 3.014, 5.931], [4.393, 4.19, 6.958], [9.164, 0.213, 7.408], [5.529, 4.785, 5.9], [4.943, 0.553, 10.726], [5.599, 0.946, 6.114], [9.341, 0.075, 5.791], [7.475, 8.997, 14.661], [7.541, 5.536, 7.469], [2.897, 3.779, 6.353], [3.609, 0.529, 13.144], [0.413, 10.182, 5.529], [8.28, 0.438, 8.729], [0.555, 6.236, 13.851], [4.138, 5.215, 8.191], [7.196, 8.347, 5.917], [3.246, 3.628, 10.65], [6.87, 7.478, 12.653], [0.873, 8.029, 9.878], [0.356, 8.762, 11.245], [2.104, 8.61, 9.032], [6.734, 4.642, 13.5], [1.435, 9.415, 7.769], [3.192, 10.084, 5.88], [8.231, 4.339, 5.228], [8.136, 10.101, 12.325], [5.116, 2.912, 7.654], [6.744, 0.899, 8.443], [8.542, 6.638, 9.516], [7.1, 5.345, 5.91], [7.702, 2.66, 6.955], [7.386, 6.855, 8.413], [2.896, 9.593, 10.047], [7.171, 6.848, 5.23], [2.175, 2.779, 9.83], [4.366, 6.436, 9.184], [5.017, 0.591, 12.356], [5.876, 1.967, 12.705], [3.922, 0.218, 9.528], [9.256, 6.436, 10.935], [7.137, 9.067, 13.075], [1.708, 10.411, 6.512], [7.702, 8.119, 7.447], [9.097, 1.572, 5.139], [7.507, 6.05, 13.152], [4.017, 7.709, 19.132], [4.488, 10.1, 8.109], [6.295, 1.896, 7.252], [3.184, 7.445, 8.719], [10.457, 10.289, 11.023], [5.653, 8.899, 5.935], [4.717, 10.113, 6.5], [10.487, 3.394, 6.442], [2.985, 1.509, 9.289], [3.644, 4.804, 11.656], [4.352, 5.949, 10.748], [4.726, 6.011, 24.86], [1.137, 6.031, 21.209], [5.081, 6.035, 19.545], [6.165, 9.514, 23.334], [0.19, 2.514, 19.311], [1.97, 1.522, 19.265], [2.787, 1.499, 16.952], [8.057, 0.788, 20.74], [2.597, 7.756, 20.728], [8.418, 9.626, 17.171], [6.596, 2.447, 21.209], [9.271, 4.68, 18.214], [2.285, 6.013, 24.809], [0.915, 2.514, 23.328], [9.977, 9.513, 24.86], [5.05, 0.764, 23.042], [3.694, 6.003, 21.011], [3.764, 2.362, 18.532], [8.991, 9.411, 20.938], [10.299, 7.764, 23.046], [5.262, 9.342, 19.478], [5.051, 7.762, 23.047], [6.5, 7.646, 19.301], [10.301, 4.264, 23.044], [0.014, 9.346, 19.38], [2.285, 2.514, 24.802], [6.339, 5.887, 21.183], [8.831, 4.262, 24.437], [6.168, 2.513, 23.339], [7.592, 4.157, 20.819], [9.977, 6.013, 24.86], [7.913, 7.705, 20.699], [3.803, 9.41, 20.987], [5.05, 4.262, 23.046], [2.326, 0.761, 22.847], [7.584, 3.722, 16.628], [0.916, 6.014, 23.334], [2.285, 9.517, 24.807], [3.578, 4.261, 24.434], [7.536, 2.516, 24.816], [7.578, 4.259, 22.853], [5.872, 9.749, 17.393], [2.543, 4.269, 20.766], [10.499, 6.053, 19.483], [7.578, 0.769, 22.853], [1.108, 2.637, 21.254], [7.577, 7.763, 22.852], [4.726, 9.512, 24.858], [3.579, 0.762, 24.432], [8.975, 2.818, 20.414], [6.165, 6.012, 23.336], [8.923, 5.837, 20.77], [3.58, 7.762, 24.436], [7.535, 9.517, 24.807], [6.497, 9.609, 21.095], [2.328, 4.265, 22.848], [1.271, 9.576, 21.024], [8.83, 7.763, 24.436], [9.979, 2.512, 24.857], [10.299, 0.763, 23.042], [7.664, 6.262, 17.028], [9.345, 1.824, 12.142], [4.726, 2.511, 24.861], [3.707, 2.617, 20.769], [4.411, 0.677, 19.325], [2.864, 0.744, 20.867], [7.536, 6.014, 24.809], [9.778, 0.72, 19.547], [1.174, 4.356, 19.21], [2.328, 7.763, 22.852], [0.915, 9.513, 23.332], [8.831, 0.763, 24.437], [0.337, 1.968, 17.299], [2.386, 5.452, 12.379], [7.872, 4.94, 17.673], [5.815, 2.862, 15.06], [1.971, 10.115, 13.748], [1.505, 8.81, 12.361], [6.494, 2.61, 16.39], [7.202, 10.464, 17.46], [0.126, 6.983, 16.195], [0.702, 7.469, 14.846], [0.275, 2.301, 12.239], [6.841, 4.725, 18.834], [8.306, 6.366, 14.496], [3.933, 4.415, 18.972], [9.578, 7.846, 11.653], [1.113, 10.105, 17.798], [0.355, 3.727, 12.922], [7.216, 0.595, 18.872], [8.63, 7.85, 15.748], [1.347, 0.858, 16.9], [5.695, 9.747, 12.88], [1.113, 1.352, 13.049], [1.174, 0.382, 15.474], [5.511, 2.624, 17.501], [1.284, 7.622, 19.219], [9.293, 7.71, 19.103], [7.248, 1.233, 16.395]]}, "structure_after_r2SCAN": {"cell_angstrom": [10.5, 10.5, 30.0], "elements": "Si O O O O O O O O O Si O Si O O Si Si Si O O O O Si O O O O O Si O O Si O O O Si Si O O O O O O O O Si O Si O O Si Si Si O Si Si Si Si O O Si O O Si O O O Si O O Si O O O Hf Hf Hf O O Hf Hf O O O O Hf O O O Hf O O Hf O O O Hf O O Hf Hf Hf O Hf O O O O Hf O Hf O O O Hf Hf O O O O Hf O Hf O Hf O O O O Hf O O O O O O O Hf O O O O Hf Hf O O P O Zr O P P O P P O O O O O O O Zr P O O O O O O O", "tags": "101111111000101100001001001001001111110001001000101111111000110011000111211211111111222211121212121221211221222221112122212122121222112111211222111111111111111111111111111", "positions_angstrom": [[5.729, 3.468, 13.41], [1.604, 3.578, 8.549], [8.854, 1.535, 9.797], [0.902, 2.534, 10.839], [8.319, 5.609, 11.897], [8.264, 9.766, 9.843], [10.101, 8.6, 14.454], [4.376, 4.154, 12.909], [2.015, 8.202, 14.88], [5.848, 6.997, 8.912], [1.526, 3.075, 7.016], [8.261, 9.441, 5.285], [8.907, 0.388, 11.044], [1.726, 1.472, 6.951], [0.164, 5.667, 11.114], [0.796, 5.338, 12.571], [8.939, 3.014, 5.931], [4.393, 4.19, 6.958], [9.164, 0.213, 7.408], [5.529, 4.785, 5.9], [4.94, 0.583, 10.723], [5.599, 0.946, 6.114], [9.341, 0.075, 5.791], [7.455, 9.096, 14.665], [7.541, 5.536, 7.469], [2.897, 3.779, 6.353], [3.582, 0.624, 13.13], [0.413, 10.182, 5.529], [8.28, 0.438, 8.729], [0.52, 6.305, 13.865], [4.138, 5.215, 8.191], [7.196, 8.347, 5.917], [3.226, 3.656, 10.666], [6.848, 7.56, 12.666], [0.874, 8.076, 9.899], [0.365, 8.813, 11.26], [2.109, 8.622, 9.032], [6.703, 4.723, 13.469], [1.435, 9.415, 7.769], [3.192, 10.084, 5.88], [8.231, 4.339, 5.228], [8.094, 10.185, 12.317], [5.116, 2.912, 7.654], [6.744, 0.899, 8.443], [8.531, 6.667, 9.531], [7.1, 5.345, 5.91], [7.702, 2.66, 6.955], [7.386, 6.855, 8.413], [2.91, 9.595, 10.049], [7.171, 6.848, 5.23], [2.168, 2.795, 9.839], [4.362, 6.444, 9.172], [4.998, 0.661, 12.347], [5.864, 2.038, 12.685], [3.92, 0.229, 9.524], [9.261, 6.495, 10.943], [7.108, 9.151, 13.075], [1.708, 10.411, 6.512], [7.702, 8.119, 7.447], [9.097, 1.572, 5.139], [7.485, 6.132, 13.161], [3.975, 7.881, 19.171], [4.488, 10.1, 8.109], [6.295, 1.896, 7.252], [3.175, 7.449, 8.712], [10.454, 10.342, 11.064], [5.653, 8.899, 5.935], [4.717, 10.113, 6.5], [10.487, 3.394, 6.442], [2.966, 1.514, 9.312], [3.615, 4.847, 11.655], [4.325, 5.98, 10.744], [4.707, 6.19, 24.885], [1.104, 6.21, 21.232], [5.033, 6.21, 19.574], [6.146, 9.693, 23.358], [0.148, 2.68, 19.306], [1.936, 1.721, 19.29], [2.752, 1.652, 16.969], [8.02, 0.962, 20.756], [2.564, 7.932, 20.746], [8.374, 9.758, 17.193], [6.571, 2.626, 21.242], [9.217, 4.833, 18.23], [2.265, 6.192, 24.833], [0.895, 2.692, 23.353], [9.958, 9.692, 24.884], [5.031, 0.943, 23.067], [3.661, 6.175, 21.044], [3.72, 2.53, 18.546], [8.955, 9.58, 20.959], [10.28, 7.942, 23.07], [5.223, 9.521, 19.505], [5.032, 7.941, 23.071], [6.459, 7.821, 19.336], [10.281, 4.443, 23.069], [-0.032, 9.513, 19.402], [2.265, 2.692, 24.826], [6.309, 6.061, 21.207], [8.811, 4.44, 24.462], [6.148, 2.692, 23.363], [7.569, 4.33, 20.84], [9.958, 6.191, 24.884], [7.878, 7.874, 20.717], [3.772, 9.582, 21.018], [5.031, 4.441, 23.07], [2.307, 0.94, 22.871], [7.542, 3.852, 16.654], [0.896, 6.193, 23.358], [2.265, 9.696, 24.831], [3.559, 4.44, 24.459], [7.516, 2.695, 24.84], [7.559, 4.437, 22.878], [5.817, 9.894, 17.402], [2.506, 4.434, 20.788], [10.461, 6.22, 19.496], [7.559, 0.947, 22.878], [1.066, 2.81, 21.28], [7.558, 7.942, 22.877], [4.706, 9.691, 24.882], [3.559, 0.94, 24.456], [8.937, 2.988, 20.425], [6.145, 6.191, 23.36], [8.895, 6.005, 20.794], [3.56, 7.94, 24.46], [7.516, 9.695, 24.831], [6.46, 9.786, 21.126], [2.309, 4.443, 22.872], [1.236, 9.754, 21.047], [8.81, 7.941, 24.46], [9.959, 2.69, 24.882], [10.28, 0.941, 23.066], [7.571, 6.394, 17.056], [9.322, 1.894, 12.135], [4.706, 2.689, 24.885], [3.669, 2.786, 20.809], [4.366, 0.852, 19.352], [2.826, 0.916, 20.888], [7.516, 6.193, 24.833], [9.739, 0.89, 19.58], [1.129, 4.525, 19.24], [2.308, 7.941, 22.876], [0.896, 9.692, 23.357], [8.812, 0.941, 24.461], [0.303, 2.104, 17.307], [2.366, 5.495, 12.4], [7.813, 5.075, 17.692], [5.814, 2.96, 15.041], [1.953, 10.201, 13.753], [1.513, 8.876, 12.385], [6.453, 2.741, 16.391], [7.154, 10.592, 17.472], [0.073, 7.053, 16.212], [0.658, 7.538, 14.865], [0.247, 2.367, 12.245], [6.789, 4.859, 18.86], [8.249, 6.443, 14.531], [3.893, 4.581, 19.014], [9.582, 7.904, 11.669], [1.098, 10.269, 17.851], [0.324, 3.79, 12.93], [7.166, 0.714, 18.896], [8.582, 7.943, 15.754], [1.322, 0.999, 16.915], [5.658, 9.822, 12.916], [1.074, 1.422, 13.077], [1.158, 0.475, 15.509], [5.441, 2.784, 17.477], [1.241, 7.791, 19.249], [9.246, 7.873, 19.122], [7.211, 1.369, 16.43]]}, "run_times": ["melt and quench of 2 cells with the learned potential PET-MAD, 64 runs (171 atoms): 2,041 to 5,690 s each on 4 vCPUs (AMD EPYC, Intel Xeon).", "r²SCAN relaxation, 128 runs (171 atoms): 149 to 889 s each on 16 vCPUs (AMD EPYC, Intel Xeon).", "HSE06 single point, 4 runs (171 atoms): 454 to 640 s each on 16 vCPUs (AMD EPYC, Intel Xeon)."]}